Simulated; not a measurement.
{"formula": "Pa3Hg", "space_group": "P4/mmm", "property": "orbital make-up of the electronic states", "method": {"name": "r²SCAN, with Löwdin's projections of the states", "program": "our DFT code", "known_error": "In our tests on 61 crystals, our DFT code and VASP agreed within 0.05 eV on a centre and 1 point on a share nine times in ten, but another choice of orbitals often changes a share by 10 to 60% of itself, and typically moves a centre by 0.1 eV, or by 0.3 for an early metal's d and 0.7 for a metal's p."}, "notes": ["Our DFT code projects the states on free atoms' orbitals, made orthogonal by Löwdin's method, and our own script averages over energy, so counts and shares are approximate.", "A shell's centre is the mean energy of the middle 80% of its filled states, over all its element's atoms, and its marks are the means around their 10% and 90% points. Its count includes its share of the bonds, so a formally empty shell has one too.", "Energies are from the Fermi level, and states are counted down to −12 eV, or −17 for Pa 6d and Hg 5d. A shell may have gaps between its marks, so its centre is a mean and needn't be a level. Weight in a distant band can pull a mark far out, and the centre too.", "In reality the 5f states of Pa are much changed by spin–orbit coupling and by correlation, which are left out, so their figures are only a rough guide.", "Densities of states are of both spins, and are converged to about 5%, except beside narrow peaks and in dips. Those at the Fermi level are averaged over about 0.1 eV, so beside a steep edge they take in its tail.", "The rest of the states lies in shells that aren't named, such as most elements' outer s, or in no orbital, as between the atoms. Most metals' empty p shells aren't projected on, so their neighbours' counts and shares take in part of that weight.", "The d shell of Pa is wide enough to take in part of the neighbours' states, so its weight in the filled states and at the Fermi level can be too high.", "These states are calculated without spin–orbit coupling, which would split Hg 5d.", "The remaining notes are on the crystal's structure and ground state.", "Few compounds of Pa have been made, so a missing competing phase is likelier than usual.", "DFT can miss strong correlation in the 5f bands of protactinium, so the real states at the Fermi level may be quite different."], "structure": {"cell": {"a": 5.489, "c": 3.215}, "sites": [["Pa", "1a", 0, 0, 0], ["Pa", "2e", 0, 0.5, 0.5], ["Hg", "1c", 0.5, 0.5, 0]], "relaxed_in": "r²SCAN", "starting_structure": "a calculated one from the Alexandria database"}, "values": {"filled_shells": {"Pa 6d": {"electrons_per_atom": 3.0, "centre_eV": -1.91, "lower_mark_eV": -4.5, "upper_mark_eV": -0.5}, "Pa 5f": {"electrons_per_atom": 1.7, "centre_eV": -0.86, "lower_mark_eV": -2.3, "upper_mark_eV": -0.1}, "Hg 5d": {"electrons_per_atom": 9.7, "centre_eV": -7.99, "lower_mark_eV": -8.4, "upper_mark_eV": -7.6}}, "states_at_the_fermi_level_per_eV_per_atom": 1.69, "mean_states_per_eV_per_atom_in_ranges_from_the_fermi_level": {"−1.5 to 0 eV": 1.35, "−0.3 to 0 eV": 1.55, "0 to 0.3 eV": 1.58, "0 to 1.5 eV": 3.49}, "shares_at_the_fermi_level_percent": {"Pa 5f": 65, "Pa 6d": 25, "Hg 5d": 1, "the rest": 9}, "states_at_the_fermi_level_per_eV_per_atom_of_its_element": {"Pa 6d": 0.57, "Pa 5f": 1.48, "Hg 5d": 0.052}}, "ground_state": {"method": "r²SCAN", "program": "our DFT code", "energy_above_hull_meV_per_atom": 0, "magnetic_order": "none"}, "notes_on_the_results": {"notes": ["Within 1.5 eV of the Fermi level the density of states, per eV and atom and averaged over about 0.1 eV, is highest (5.98) at +1.20 eV. Within 1.5 eV of the Fermi level it is lowest (1.12) at −1.25 eV."]}, "run_times": {"this_property": ["Our DFT code, r²SCAN single point with density of states (4 atoms, 539 k-points, 2,880-point k-mesh for the density of states): 46 s on 4 vCPUs (Intel Xeon)."]}}